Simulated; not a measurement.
{"property": "core-level binding energies and their shifts (XPS)", "surface": "α-quartz SiO₂(0001) with 9.7 geminal silanols per nm²", "species": "TiF4 (titanium tetrafluoride), adsorbed whole. Its Ti is bonded to 2 O of the surface. It accepts 1 hydrogen bond.", "structure_from": "r²SCAN+rVV10 in our DFT code relaxed it, after a search with a learned potential. It's the lowest structure found in which the adsorbate stays whole, and its reactions, which may lead lower, weren't searched for. In that functional it lies at -0.92 eV from the clean slab and the free adsorbate.", "series": ["Core levels after adsorption of compounds of Ti on α-quartz SiO₂(0001) with 9.7 geminal silanols per nm², changing the ligands", "Core levels after adsorption of the compounds MF4 on α-quartz SiO₂(0001) with 9.7 geminal silanols per nm², changing the central atom M", "Core levels after adsorption of TiF4 on hydroxylated SiO₂, changing its form and face"], "slab": "The slab was cut from the bulk crystal, with five planes of Si. Its lowest layers are held at the bulk's places, and their cut bonds are capped with OH. Its top was annealed with the learned potential PET-MAD-S 1.6, and r²SCAN+rVV10 then chose among several forms. Here its cell has 35 Si, 84 O, 28 H, Ti and 4 F in all, on 1.44 nm², which makes 0.70 of the added species per nm².", "definition": "A binding energy is the energy that takes one electron out of that atom's core shell, with the other electrons relaxed and the nuclei held, as in the main line of an X-ray photoelectron spectrum (XPS). It counts from the clean face's vacuum level, with the substrate's own lines held where they are on the clean face, as spectra are aligned in practice. A measured spectrum counts from the sample's Fermi level, and so lies several eV lower, so it's the distances between the lines here, the substrate's included, that compare with one. A shift is this line less the other, so that a positive one is a higher binding energy. Its initial-state part is the change in the depth of the shell's Kohn–Sham level without a hole, and its final-state part is the rest, which is negative where the hole is better screened. Satellites, multiplets and vibrations are left out.", "method": "Plane-wave PAW DFT in VASP 6.6.1, in r²SCAN, HSE06 and PBEsol, all on that one structure, with a cutoff of 450 eV, real-space projectors, Gaussian smearing of 0.05 eV, the Γ point, and the Coulomb kernel cut off across the vacuum. The PAW files are Si_GW, O, H, Ti_sv and F. Each energy is the difference of two self-consistent total energies, with and without the hole (ΔSCF). The hole is spherical and has no spin, and the rest of the core is frozen. The runs have no spin. The electron leaves the slab. Our own classical correction turns the thin slab, with a hole in every cell, into a thick solid with one hole. It treats the hole as a charge in a layered dielectric (after Komsa and Pasquarello, Phys. Rev. Lett. 110, 095505, 2013), whose permittivity is the slab's own answer to a field in r²SCAN. With a hole the bands' fillings are held, with few or no empty bands, so VASP's warnings of too few bands and of their order are expected. The energy is minimised until a step gains under 3 meV, or for at most 16 steps (twice, if those still gain over 30), in PBEsol from the ground state's orbitals, and then in each other functional from the last one's. That aims at the state which grows out of the ground state, though where the hole pulls an empty level down, electrons can drift into it. Charges are Bader's, from critic2, and count the hole's own. They're only a rough guide to a shift, since a hole makes its atom's basin swell, and the border between two atoms of one element moves easily. So a species' gain of Bader electrons overstates what the hole draws from the slab, most of all where its atom is bonded to the surface. A bond here is a distance within about 0.4 Å of the sum of two covalent radii.", "scale": "The calculation gives only differences, so each functional is made to match one measured line of each element, which no shift depends on: Ti 2p3/2 at 453.8 eV from the Fermi level in titanium (as given by the X-Ray Data Booklet), with HSE06 made to match r²SCAN on TiCl4 gas instead; F 1s at 694.31 eV in HF gas (as given by Beach, 1985); O 1s at 539.9 eV in H2O gas (as given by Ozaki et al., 2016); Si 2p3/2 at 107.1 eV in SiH4 gas (our estimate from the 107.3 eV that Ozaki et al., 2016 give for Si 2p, which we take for the doublet's centre). ", "known_errors": "Our lab check was on OH, water and small molecules on oxides, half of them on TiO₂. r²SCAN missed 14 measured shifts between two lines of one element in one sample by 0.30 eV on average, or 11% of their mean size (HSE06 by 0.31 eV and PBEsol by 0.29 eV), and by 1.1 at most, and had the right sign in 14 of the 14 of 0.2 eV or more. It missed 4 distances between lines of unlike elements by 0.34 eV on average, or 0.16% (HSE06 by 0.26 eV and PBEsol by 0.53 eV), and by 0.5 at most. That met our own marks. It had no case like this one, with such a species on this sort of substrate, so these values' errors may be larger. A transition metal's own line in a compound is less sure: r²SCAN missed 6 measured shifts of Ti, Cr, Fe and Co between gases by 0.45 eV on average, or 18% (HSE06 by 0.30 eV). The scale of Ti is set in a metallic crystal, and carries over to other materials less well. On such scales r²SCAN's binding energies of gases were off from measurements by -0.1 to +0.1 eV for Sn, -1.2 to -0.3 eV for Ti, -1.1 to -0.3 eV for Cr, +0.3 to +0.4 eV for Fe and +0.2 to +0.9 eV for Co (at most 0.3%), and no other element was tested. A distance between such a line and another element's has that error too, and shifts between like compounds should be surer. On the molecules by which we chose the PAW files, r²SCAN's shifts differed on average from those of all-electron PySCF, whose whole core relaxes, by 0.09 eV for Ti (3%; 3 molecules; 0.10 eV in the final-state part alone), 0.03 eV for F (3%; 8 molecules; 0.01 eV in the final-state part alone), 0.03 eV for O (2%; 8 molecules; 0.05 eV in the final-state part alone) and 0.18 eV for Si (7%; 6 molecules; 0.11 eV in the final-state part alone). In tests on a few insulators and semiconductors, a line moved by 0.03 eV on average and 0.16 at most with the holes twice as far apart, at the same coverage (21 holes, in PBEsol); by 0.03 eV on average and 0.10 at most with a thicker slab (9 holes, in PBEsol); by 0.01 eV on average and 0.08 at most with a finer k-mesh (15 holes, in PBEsol); by 0.03 eV on average and 0.13 at most with a cutoff of 600 eV and exact projectors (9 holes, in r²SCAN). Between our thin slabs of one compound, the distance of the substrate's own lines from each other varies by up to about 0.4 eV (0.7 in SrTiO₃). No shift of a surface species from a free molecule was checked against measurements, and such a one also has the error of the face's vacuum level. The lines are for this coverage, and include the field of the species in the other cells. In three PBEsol tests outside metals, a quarter of the coverage moved a line by 0.14 to 0.37 eV, or 14 to 27% of the species' change to the vacuum level. A line also depends on its structure: bonds 0.02 Å shorter moved one molecule's Hf 4f by 0.22 eV.", "substrate": {"about": "Its own lines are of a hole on one atom near the clean slab's middle, which is only 5 Å under its outermost atoms, moved by their initial-state shifts to the mean of that element's atoms there.", "binding_energy_eV": {"Si 2p3/2": {"r²SCAN": 108.69, "HSE06": 108.74, "PBEsol": 108.44}, "O 1s": {"r²SCAN": 538.0, "HSE06": 537.98, "PBEsol": 537.98}}, "electronic_permittivity_in_the_slab's_middle_in_r²SCAN": 2.5, "change_of_the_vacuum_level_from_the_clean_face's_in_r²SCAN_eV": 0.59}, "lines": [{"line": "Ti 2p3/2", "atom": "Ti1", "which_is": "Ti in TiF4, bonded to 4 F, and to 2 O of the surface", "atoms_like_it_with_itself": 1, "bond_lengths_ang": {"F": [1.75, 1.76, 1.8, 1.85], "surface O": [2.22, 2.26]}, "height_over_the_clean_face's_outermost_heavy_atom_ang": 1.6, "doubt": "Its energy was slow to settle, probably as electrons drifted into a level that the hole pulls down. So every functional's value may include some or all of that transfer, and a measured line may be split, or lie higher. ", "binding_energy_eV": {"r²SCAN": 465.22, "HSE06": 465.59, "PBEsol": 464.73}, "shifts": [{"from": "free TiF4's Ti bonded to 4 F", "eV": {"r²SCAN": -2.15, "HSE06": -2.04, "PBEsol": -2.21}, "initial-state_part_in_r²SCAN_eV": -0.71, "final-state_part_in_r²SCAN_eV": -1.44}], "in_r²SCAN": {"bader_charge_without_and_with_the_hole_e": [2.44, 2.3], "species'_gain_of_bader_electrons_with_the_hole": 0.31, "correction_for_the_hole's_images_already_included_eV": 2.53}}, {"line": "F 1s", "atom": "F2", "which_is": "F in TiF4, bonded to Ti", "atoms_like_it_with_itself": 4, "bond_lengths_ang": {"Ti": [1.85]}, "hydrogen_bonds": ["accepted from O, 1.98 Å from the H"], "height_over_the_clean_face's_outermost_heavy_atom_ang": 1.2, "binding_energy_eV": {"r²SCAN": 690.27, "HSE06": 690.24, "PBEsol": 690.22}, "shifts": [{"from": "free TiF4's F bonded to Ti", "eV": {"r²SCAN": -2.56, "HSE06": -2.61, "PBEsol": -2.59}, "initial-state_part_in_r²SCAN_eV": -1.58, "final-state_part_in_r²SCAN_eV": -0.98}], "in_r²SCAN": {"bader_charge_without_and_with_the_hole_e": [-0.7, 0.02], "species'_gain_of_bader_electrons_with_the_hole": 0.11, "range_of_the_like_atoms'_initial-state_shifts_from_this_one_eV": [-0.05, 0.27], "correction_for_the_hole's_images_already_included_eV": 2.52}}, {"line": "O 1s", "atom": "O3", "which_is": "surface O bonded to H and Si, and to Ti of the species", "atoms_like_it_with_itself": 2, "bond_lengths_ang": {"H": [0.98], "Si": [1.65], "species Ti": [2.22]}, "hydrogen_bonds": ["donated to O, 1.94 Å from the H"], "height_over_the_clean_face's_outermost_heavy_atom_ang": 0.1, "binding_energy_eV": {"r²SCAN": 538.8, "HSE06": 538.83, "PBEsol": 538.69}, "shifts": [{"from": "the substrate's own line", "eV": {"r²SCAN": 0.79, "HSE06": 0.85, "PBEsol": 0.71}, "initial-state_part_in_r²SCAN_eV": 0.48, "final-state_part_in_r²SCAN_eV": 0.31}], "in_r²SCAN": {"bader_charge_without_and_with_the_hole_e": [-1.47, -0.89], "range_of_the_like_atoms'_initial-state_shifts_from_this_one_eV": [0.0, 0.15], "correction_for_the_hole's_images_already_included_eV": 2.38}}], "agreement_of_the_functionals": {"shifts_whose_sign_they_agree_on": 3, "shifts_whose_sign_they_disagree_on": 0, "their_mean_span": "0.12 eV, or 6% of the shifts' mean size"}, "clean_face's_top_atoms'_binding_energies_in_r²SCAN_eV": ["O bonded to H and Si, 0.3 Å deep: 538.32", "O bonded to 2 Si, 1.5 Å deep: 538.17", "O bonded to 2 Si, 2.3 Å deep: 538.12"], "structure": {"about": "In Å, with z along the outward normal. The atoms with lines are numbered, and the rest of the species and the slab's nearest atoms follow.", "cell_ang": [[12.878, 0.0, 0.0], [-6.439, 11.153, 0.0], [0.0, 0.0, 23.0]], "atoms": ["Ti1 0.00 0.00 0.00", "F2 1.76 -0.41 -0.41", "O3 -0.36 -1.62 -1.48", "F 0.40 1.47 0.89", "F -1.69 0.40 -0.48", "F -0.29 -1.14 1.30", "H -1.32 -1.72 -1.62", "Si 0.61 -2.40 -2.56", "H 3.07 1.04 -0.71", "O 0.38 1.17 -1.89", "H 1.35 1.23 -1.96", "O -0.35 -2.72 -3.83", "O 1.81 -1.47 -3.09", "O 1.39 -3.65 -1.90", "O 3.36 1.57 -1.46", "O -2.75 0.11 -3.12", "H -2.20 3.05 -1.46", "O -3.21 -2.05 -1.92", "O -1.27 3.31 -1.54", "H 0.98 -4.50 -1.66", "Si -0.37 2.47 -2.59", "H 4.63 -1.37 -1.69", "Si -3.98 -0.78 -2.58", "O -4.89 0.09 -1.54", "H -4.55 1.87 -1.64", "H 3.32 -3.26 -1.55", "Si 4.29 0.75 -2.55", "H -3.63 -2.89 -1.66"]}, "run_times": ["the ground state of a slab in VASP, in PBEsol and then r²SCAN and then HSE06, with its answer to a field (152 atoms): 1,980 s on 16 vCPUs (AMD EPYC).", "a core hole of a slab in VASP, in PBEsol and then r²SCAN and then HSE06, 3 runs (152 atoms): 1,213 to 2,185 s each on 16 vCPUs (AMD EPYC)."]}